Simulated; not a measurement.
{"formula": "ScZrNS", "space_group": "R3m", "property": "band gap", "method": {"name": "HSE06, without phonons or spin–orbit coupling", "program": "dft", "known_error": "In our tests HSE06 closed several narrow gaps, of up to 0.3 eV, and an optical one of 0.75 eV. A zero can also be false where the real crystal has a lower symmetry."}, "notes": ["The calculation keeps the crystal's symmetry, so it could miss a gap that needs orbitals or charges to order, or atoms to pair."], "caution": "The crystal's structure or ground state is in some doubt; see the notes after the results.", "structure": {"cell": {"a": 3.357, "c": 18.096}, "sites": [["Sc", "3a", 0, 0, 0], ["Zr", "3a", 0, 0, 0.2013], ["N", "3a", 0, 0, 0.5986], ["S", "3a", 0, 0, 0.7681]], "relaxed_in": "r²SCAN", "starting_structure": "a calculated one from the Alexandria database"}, "values": {"band_gap_eV": 0.0}, "ground_state": {"method": "r²SCAN", "program": "dft", "energy_above_hull_meV_per_atom": 103, "band_gap_eV": 0.0, "magnetic_order": "none"}, "notes_on_the_results": {"notes": ["The valence and conduction bands overlap, by at least 0.54 eV.", "The remaining notes are on the crystal's structure and ground state.", "The ground state's bands, in r²SCAN, touch or overlap only slightly, and that functional can close a real gap."]}, "run_times": {"this_property": ["HSE06 single point with band energies (4 atoms, 256 k-points, bands at 6 k-points): 14 s on 16 vCPUs (AMD EPYC)."]}}